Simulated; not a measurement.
{"formula": "Mg4ZnSn3", "space_group": "P4/mmm", "property": "relaxed structure and formation energy", "method": {"name": "r²SCAN", "program": "dft", "known_error": "On alloys and other crystals with few anions or none in our tests, it missed measured formation enthalpies by 0.05 eV per atom and volumes by 1.5% on average. Its competing phases and elements may have used any of our builds. Put on one zero, their energies agreed within 0.13 meV per atom in nine of ten, but about one magnetic run in fifty ended in another state."}, "notes": ["The values with spin–orbit coupling rest on a further run, with no atom moved. All the others leave it out.", "The hull is built from a list of measured and predicted phases of these elements, in the same method. Most of those were relaxed by a learned potential and then loosely by DFT, which in a few left the potential's cell as it was.", "The states at the Fermi level are averaged over about 0.1 eV.", "A label such as Mg1 counts that element's sites, in the structure's order.", "The formation energy is relative to hcp Mg, hcp Zn and grey Sn.", "Our list of phases has no other structure of this formula, so none was compared.", "r²SCAN puts grey tin, the reference for Sn, about 0.1 eV per atom too far below white tin, the metal (against the real difference in Mehl et al., arXiv:2010.07168). So a metal's formation energy can be about 0.1 eV too high for each Sn atom, as our fit to measured intermetallics also finds, with a wide scatter. That changes its energy above the hull only where elemental Sn is a competing phase."], "caution": "Some of these results are doubtful; see the notes after them.", "values": {"formation_energy_eV_per_atom": -0.064, "energy_above_hull_meV_per_atom": 138, "cohesive_energy_eV_per_atom": 2.33, "band_gap_eV": 0.0, "states_at_fermi_level_per_eV_per_atom": 0.36, "unenhanced_sommerfeld_coefficient_mJ_per_K2_per_mol_of_atoms": 0.86, "density_g_per_cm3": 4.89, "volume_Å3_per_atom": 22.02, "magnetic_order": "none", "formation_energy_with_spin_orbit_eV_per_atom": -0.062, "band_gap_with_spin_orbit_eV": 0.0, "states_at_fermi_level_with_spin_orbit_per_eV_per_atom": 0.37, "dimensions_of_bonding": 3, "is_polar": false, "nearest_neighbours_Å": {"Mg–Zn": 2.86, "Mg–Sn": 3.16}, "neighbours": {"Mg1": "4 Zn at 2.86 Å, 4 Sn at 3.19 Å and 5 Mg (4 at 3.27 and 1 at 3.37 Å)", "Mg2": "8 Sn (4 at 3.16 and 4 at 3.18 Å) and 4 Mg at 3.27 Å", "Zn": "8 Mg at 2.86 Å and 4 Zn at 3.27 Å [distorted cuboctahedron]", "Sn1": "8 Mg at 3.16 Å and 4 Sn at 3.27 Å [cuboctahedron]", "Sn2": "8 Mg (4 at 3.18 and 4 at 3.19 Å) and 4 Sn at 3.27 Å [cuboctahedron]"}, "shortest_distances_of_other_pairs_Å": {"Zn–Sn": 3.89}, "lowest_mixture_of_other_formulas": [{"formula": "Mg2Sn", "space_group": "Fm-3m", "share_of_atoms": 0.656, "formation_energy_eV_per_atom": -0.26, "structure_is_from": "the Materials Project"}, {"formula": "MgZn2", "space_group": "P6_3/mmc", "share_of_atoms": 0.188, "formation_energy_eV_per_atom": -0.165, "structure_is_from": "the Materials Project"}, {"formula": "Sn", "share_of_atoms": 0.156}], "energy_above_that_mixture_meV_per_atom": 138}, "structure": {"cell": {"a": 3.272, "c": 16.459}, "sites": [["Mg", "2g", 0, 0, 0.1023], ["Mg", "2g", 0, 0, 0.3688], ["Zn", "1c", 0.5, 0.5, 0], ["Sn", "1d", 0.5, 0.5, 0.5], ["Sn", "2h", 0.5, 0.5, 0.2361]], "relaxed_in": "r²SCAN", "before_relaxation": {"source": "a calculated one from the Alexandria database", "space_group": "P4/mmm", "cell": {"a": 3.723, "c": 13.141}, "sites": [["Mg", "2g", 0, 0, 0.112], ["Mg", "2g", 0, 0, 0.3679], ["Zn", "1c", 0.5, 0.5, 0], ["Sn", "1d", 0.5, 0.5, 0.5], ["Sn", "2h", 0.5, 0.5, 0.239]]}}, "notes_on_the_results": {"notes": ["DFT reaches this structure both by itself and after a learned potential has taken the relaxation's first steps. No distortion of lower symmetry was looked for, except any that an order of spins or orbitals brings, so the crystal may be unstable against one.", "The crystal's relaxation moved far from the starting structure.", "No moments survive from a start with parallel spins."]}, "run_times": {"relaxation_and_ground_state": ["The learned potential PET-MAD, first guess at the structure, which DFT may not use (8 atoms): 10 s on 4 vCPUs (AMD EPYC).", "r²SCAN single point, 5 runs (8 atoms): from 5 s (50 k-points, spin-polarised) to 18 s (256 k-points, spin-polarised, light settings) on 4 vCPUs, summing to 43 s.", "r²SCAN relaxation, 4 runs (8 atoms): from 13 s (100 k-points, 4 steps) to 24 s (256 k-points, 5 steps) on 4 vCPUs, summing to 80 s.", "r²SCAN relaxation (8 atoms, 484 k-points, 4 steps): 13 s on 16 vCPUs (Intel Xeon).", "r²SCAN single point with band energies (8 atoms, 288 k-points, bands at 141 k-points): 10 s on 16 vCPUs (Intel Xeon).", "r²SCAN single point with density of states (8 atoms, 98 k-points, 784-point k-mesh for the density of states): 18 s on 4 vCPUs (Intel Xeon).", "r²SCAN+SOC single point with density of states (8 atoms, 98 k-points, 784-point k-mesh for the density of states): 27 s on 16 vCPUs (Intel Xeon).", "Together these used 23 vCPU-minutes."]}}